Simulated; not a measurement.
{"property": "adsorption energy", "adsorbate": "CF3COOH", "adsorbate_name": "trifluoroacetic acid", "adsorbate_formula": "C2HF3O2", "surface": "α-quartz SiO₂(0001) with 9.7 geminal silanols per nm²", "series": ["Adsorption of the carboxylic acids, RCOOH, on α-quartz SiO₂(0001) with 9.7 geminal silanols per nm², changing the group R", "Adsorption of CF3COOH on hydroxylated SiO₂, changing its form and face"], "definition": "The energy of the slab with one adsorbate, less those of the relaxed clean slab and the free adsorbate, so that a negative one means binding. It has no zero-point, thermal or spin–orbit term.", "method": "Plane-wave PAW DFT, with a dipole correction and Gaussian smearing of 0.01 eV, extrapolated to none. r²SCAN+rVV10 relaxed the slabs at a cutoff of 570 eV with the Γ point. rev-vdW-DF2, RPBE-D3, HSE06-D3 and ωB97M-V are self-consistent single points on those structures, at 510 eV (570 for ωB97M-V). D3 is the dftd3 library's, with zero damping for RPBE and Becke–Johnson damping for HSE06. The free adsorbate is in a box, at Γ. The DFT code's cutoffs are the middle of a smooth edge, and its single points have its search for lower electronic states. The slab's runs have no spin, and that with the adsorbate was tested for a magnetic state.", "slab": "The slab was cut from the bulk crystal, with five planes of Si. Its lowest layers are held at the bulk's places, and their cut bonds are capped with OH. Its top was annealed with the learned potential PET-MAD-S 1.6, and r²SCAN+rVV10 then chose among several forms. Its cell has 35 Si, 84 O and 28 H, and one adsorbate on one side, which is 0.70 per nm².", "search": "The learned potential PET-MAD with D3 and another learned potential proposed poses from 240 starts and 48 further moves. DFT took a few steps in 10 trials, and went on to relax 4. The search was for the whole molecule, and didn't look for its reactions, whose products may lie much lower. Starts were put in contact, so a barrier may lie between the gas and a structure here.", "known_errors": "Against 14 measured energies of small molecules on hydroxylated silica, r²SCAN+rVV10 failed our check. It missed them by 0.51 eV on average (95% of their mean), mostly binding too strongly, and changes between like cases by 0.30 eV (326%). The other methods' errors in the energies were 83% in rev-vdW-DF2, 78% in RPBE-D3, 101% in HSE06-D3 and 93% in ωB97M-V. All but one of those cases set a powder against the best site of a small patch of glass, which has deep hollows and strained Si. They leave out additions across a Si–O bond, by a rule made after the first results. On quartz, the one crystal, r²SCAN+rVV10's error was 5%. None of those adsorbates had F. In 76 adsorptions of molecules on silicon and, less often, its oxide and nitride, mostly weak ones, the mean differences from our values corrected to CCSD(T) were 8% (0.05 eV) for r²SCAN+rVV10, 10% for rev-vdW-DF2, 12% for ωB97M-V, 15% for RPBE-D3 and 17% for HSE06-D3. In 70 random cases, two searches that were at least as thorough as this one differed by over 0.05 eV in five (by up to 1.2 eV, or about 50%), and in a sixth only one of them found a minimum with the molecule whole. So a lower structure is missed in a few per cent or more. In 25 cases, 1.3 to 2 times the area moved the energy by 0.02 eV on average (1%), and 0.19 at most. In 27 cases on nine crystalline faces, a slab half as thick again moved it by 0.01 eV on average (1%) and 0.08 at most, but on rutile TiO₂(110) the thickness moved it by up to 0.3 eV (12%).", "adsorption_energy_eV": {"r²SCAN+rVV10": -0.64, "rev-vdW-DF2": -0.53, "RPBE-D3": -0.41, "HSE06-D3": -0.58, "ωB97M-V": -0.58}, "agreement": "The 5 functionals agree on the sign. They span 0.23 eV, or 36% of r²SCAN+rVV10's value.", "log10_of_the_desorption_rate_per_s": {"about": "Only an estimate, which takes the binding energy for the barrier. Its prefactor of 1e16 per second is assumed, and could be off by two or three powers of ten. Each 0.1 eV of error in the energy is about another, and r²SCAN+rVV10 mostly binds too strongly, so the true rate is probably higher, and may lie outside the range. A reaction may come first.", "150 °C": {"r²SCAN+rVV10": 8, "range_over_the_functionals": [8, 11]}, "300 °C": {"r²SCAN+rVV10": 10, "range_over_the_functionals": [10, 12]}}, "in_r²SCAN+rVV10": {"geometry": {"about": "A bond here is a distance within 0.4 Å of the sum of two covalent radii, or 0.3 Å with H.", "binding": "No atom of it is within bonding distance of the surface. It donates 1 hydrogen bond and accepts 1 hydrogen bond.", "hydrogen_bonds_ang": [{"adsorbate O–H···O": 1.73}, {"surface O–H···O": 1.85}], "height_of_its_lowest_O_over_the_outermost_O_ang": 1.49, "its_most_changed_bonds_free_and_adsorbed_ang": {"C–O": [[1.335, 1.308], [1.194, 1.21]], "O–H": [[0.969, 0.994]], "C–F": [[1.326, 1.34], [1.34, 1.329], [1.34, 1.337]]}, "largest_move_in_the_slab_but_for_H_ang": {"O": 0.47}, "shortest_distance_to_its_periodic_images_ang": 8.98}, "parts_of_the_energy_eV": {"straining_the_slab": 0.27, "straining_the_adsorbate": 0.08, "joining_the_two_in_those_shapes": -0.99}, "rVV10's_term_within_the_whole_eV": -0.2, "bader_charges_e": {"net_on_the_adsorbate's_atoms": -0.02, "at_its_closest_bonds_before_and_after": {"adsorbate H (which had bonds to 1 O)": [0.61, 0.65], "surface O (which had bonds to 1 H and 1 Si)": [-1.5, -1.5], "surface H (which had bonds to 1 O)": [0.64, 0.65], "adsorbate O (which had bonds to 1 C)": [-1.18, -1.22]}}, "dipole_of_the_free_adsorbate_debye": 2.21, "shift_of_the_vacuum_level_on_adsorption_eV": 0.09, "other_relaxed_structures": [{"binding": "No atom of it is within bonding distance of the surface. It donates 1 hydrogen bond.", "energy_from_the_same_zero_eV": -0.62}], "structure": {"about": "In Å, from the slab's nearest atom, with z along the outward normal.", "cell_ang": [[12.878, 0.0, 0.0], [-6.439, 11.153, 0.0], [0.0, 0.0, 30.0]], "adsorbate": ["O 0.34 -0.96 2.45", "C 1.39 -1.72 2.27", "O 2.28 -1.56 1.46", "C 1.38 -2.92 3.23", "F 0.27 -3.65 3.08", "F 2.43 -3.71 3.00", "F 1.44 -2.50 4.50", "H 0.26 -0.35 1.67"], "nearest_atoms_of_the_slab": ["O 0.00 0.00 0.00", "H 2.92 0.01 0.71", "H -0.21 -0.94 -0.20", "O 3.56 0.52 0.19", "O -0.35 -2.64 0.01", "H 4.67 -2.50 -0.01", "H 3.35 -4.40 0.14", "Si -0.44 1.27 -0.91", "O 1.85 -2.68 -1.43", "O 5.11 -1.66 -0.26", "Si 4.36 -0.39 -0.90", "H -1.30 -2.88 0.03", "O 4.30 -4.23 0.11", "O -1.33 2.28 0.02", "O 1.31 -4.80 -0.16", "Si 0.60 -3.58 -0.95", "H 0.91 -5.68 0.00", "H -2.28 2.07 0.08", "O 3.36 -0.72 -2.15"]}}, "orbital_levels_from_the_vacuum_eV": {"about": "A thin slab's edges differ from a thick crystal's, and may be those of either face. An empty level within 1.2 eV of the vacuum is left out.", "r²SCAN+rVV10": {"clean_slab_over_the_whole_zone": {"highest_filled": -8.37, "lowest_empty": -1.91}, "free_adsorbate": {"highest_filled": -7.88, "lowest_empty": -2.14}, "with_the_adsorbate_on_the_mesh": {"highest_filled": -8.25, "lowest_empty": -2.44, "shares_of_those_on_the_adsorbate": [0.9, 0.97]}}, "HSE06": {"clean_slab_over_the_whole_zone": {"highest_filled": -9.29, "lowest_empty": -1.64}, "free_adsorbate": {"highest_filled": -8.9, "lowest_empty": -1.68}, "with_the_adsorbate_on_the_mesh": {"highest_filled": -9.21, "lowest_empty": -1.95, "shares_of_those_on_the_adsorbate": [0.89, 0.96]}}}, "runs_below": "They are those on the slab with its adsorbate, and any that ran out of memory. The references' had like inputs, and are left out with their warnings. The first steps were stopped after six on purpose, which the DFT code can call a failure.", "run_times": ["relaxations with a learned potential, and not DFT (155 atoms): 44 s on one shared H100.", "search for poses with the learned potential PET-MAD-S 1.6.0 and D3 (155 atoms): 1,709 s on 16 vCPUs (Intel Xeon).", "r²SCAN+rVV10 first steps from several poses in the DFT code, 3 runs (155 atoms): 247 to 464 s each on 8 vCPUs (AMD EPYC, Intel Xeon).", "r²SCAN+rVV10 relaxation, 4 runs (155 atoms): 110 to 587 s each on 8 vCPUs (Intel Xeon).", "r²SCAN+rVV10 single point, 2 runs (155 atoms): 114 to 150 s each on 8 vCPUs (AMD EPYC).", "rev-vdW-DF2 and RPBE single points (155 atoms): 35 s on 8 vCPUs (AMD EPYC).", "HSE06 single point (155 atoms): 257 s on 8 vCPUs (AMD EPYC).", "run in the DFT code that needed more memory: 517 s on 8 vCPUs (AMD EPYC).", "ωB97M-V single point (155 atoms): 495 s on 16 vCPUs (AMD EPYC)."]}